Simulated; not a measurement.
{"formula": "SrNi2Sn2", "space_group": "Fddd", "property": "relaxed structure and formation energy", "method": {"name": "r²SCAN", "program": "dft", "known_error": "On alloys and other crystals with few anions or none in our tests, it missed measured formation enthalpies by 0.05 eV per atom and volumes by 1.5% on average. Its competing phases and elements may have used any of our builds. Put on one zero, their energies agreed within 0.13 meV per atom in nine of ten, but about one magnetic run in fifty ended in another state."}, "notes": ["A learned potential took the relaxation's first steps, and DFT finished it. No distortion of lower symmetry was looked for, except any that an order of spins or orbitals brings, so the crystal may be unstable against one.", "The values with spin–orbit coupling rest on a further run, with no atom moved. All the others leave it out.", "The hull is built from a list of measured and predicted phases of these elements, in the same method. Most of those were relaxed by a learned potential and then loosely by DFT, which in a few left the potential's cell as it was.", "In our tests the cohesive energies of 22 transition metals missed by 0.4 eV per atom on average, and a compound carries its elements' errors in proportion.", "The states at the Fermi level are averaged over about 0.1 eV.", "The formation energy is relative to fcc Sr (ferromagnetic in r²SCAN, unlike the real metal; the moments lower that metal by about 8 meV per Sr atom), ferromagnetic fcc Ni and grey Sn.", "r²SCAN puts grey tin, the reference for Sn, about 0.1 eV per atom too far below white tin, the metal (against the real difference in Mehl et al., arXiv:2010.07168). So a metal's formation energy can be about 0.1 eV too high for each Sn atom, as our fit to measured intermetallics also finds, with a wide scatter. That changes its energy above the hull only where elemental Sn is a competing phase."], "structure": {"origin_choice": 2, "cell": {"a": 5.927, "b": 11.227, "c": 13.056}, "sites": [["Sr", "8a", 0.125, 0.125, 0.125], ["Ni", "16g", 0.125, 0.125, 0.5246], ["Sn", "16f", 0.125, 0.4342, 0.125]], "relaxed_in": "r²SCAN", "before_relaxation": {"source": "a calculated one from the Alexandria database", "space_group": "Fddd", "origin_choice": 2, "cell": {"a": 5.929, "b": 11.351, "c": 13.222}, "sites": [["Sr", "8a", 0.125, 0.125, 0.125], ["Ni", "16g", 0.125, 0.125, 0.5253], ["Sn", "16f", 0.125, 0.4335, 0.125]]}}, "values": {"formation_energy_eV_per_atom": -0.388, "energy_above_hull_meV_per_atom": 37, "cohesive_energy_eV_per_atom": 3.91, "band_gap_eV": 0.0, "states_at_fermi_level_per_eV_per_atom": 0.6, "unenhanced_sommerfeld_coefficient_mJ_per_K2_per_mol_of_atoms": 1.43, "density_g_per_cm3": 6.76, "volume_Å3_per_atom": 21.72, "magnetic_order": "none", "formation_energy_with_spin_orbit_eV_per_atom": -0.389, "band_gap_with_spin_orbit_eV": 0.0, "states_at_fermi_level_with_spin_orbit_per_eV_per_atom": 0.61, "dimensions_of_bonding": 3, "is_polar": false, "nearest_neighbours_Å": {"Ni–Sn": 2.51, "Sr–Ni": 3.24}, "neighbours": {"Sr": "8 Ni (4 at 3.24 and 4 at 3.73 Å) and 10 Sn (2 at 3.47, 4 at 3.65 and 4 at 3.66 Å)", "Ni": "4 Sn (2 at 2.51 and 2 at 2.54 Å), 1 Ni at 2.62 Å and 4 Sr (2 at 3.24 and 2 at 3.73 Å) [2 more Ni at 3.24 Å]", "Sn": "4 Ni (2 at 2.51 and 2 at 2.54 Å), 2 Sn at 3.25 Å and 5 Sr (1 at 3.47, 2 at 3.65 and 2 at 3.66 Å)"}, "lowest_mixture_of_other_formulas": [{"formula": "Ni3Sn2", "space_group": "Pnma", "share_of_atoms": 0.5, "formation_energy_eV_per_atom": -0.215, "structure_is_from": "the Materials Project"}, {"formula": "SrSn", "space_group": "Cmcm", "share_of_atoms": 0.4, "formation_energy_eV_per_atom": -0.795, "structure_is_from": "the Materials Project"}, {"formula": "Ni", "share_of_atoms": 0.1}], "energy_above_that_mixture_meV_per_atom": 37}, "notes_on_the_results": {"notes": ["Another structure of this formula, one from OQMD in space group P4/nmm, lies 14 meV per atom below the crystal. That structure has a formation energy of −0.403 eV per atom and 20.7 Å³ per atom, and is listed with 10 atoms in its primitive cell. On its own mesh of k-points, that structure's gap is zero in r²SCAN.", "No lower state came from starting with parallel or opposed spins."]}, "run_times": {"relaxation_and_ground_state": ["The learned potential PET-OMat, first guess at the structure, which DFT may not use (10 atoms): 10 s on 4 vCPUs (AMD EPYC).", "r²SCAN single point, 9 runs (10 atoms): from 18 s (192 k-points, light settings) to 84 s (480 k-points) on 4 vCPUs (Intel Xeon), summing to 5.4 min.", "r²SCAN single point, 3 runs (spin-polarised, light settings): from 13 s (10 atoms, 160 k-points) to 18 s (20 atoms, 80 k-points) on 16 vCPUs, summing to 47 s.", "r²SCAN relaxation (10 atoms, 240 k-points, 4 steps): 7 s on 16 vCPUs (AMD EPYC).", "r²SCAN single point with band energies (10 atoms, 240 k-points, bands at 186 k-points): 18 s on 16 vCPUs (Intel Xeon).", "r²SCAN single point with density of states (10 atoms, 5×5×5 k-mesh, 10×10×10 k-mesh for the density of states): 30 s on 16 vCPUs (Intel Xeon).", "r²SCAN+SOC single point with density of states (10 atoms, 5×5×5 k-mesh, 10×10×10 k-mesh for the density of states): 68 s on 16 vCPUs (Intel Xeon).", "Together these used 68 vCPU-minutes."]}}